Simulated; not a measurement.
{"subject": "Diffusion of one Ti adatom on W(110)", "series": ["Adatoms on W(110), in which the adatom changes", "Ti adatoms on metals' bcc (110) faces, in which the substrate's metal changes"], "substrate": "The cell has W₆₄ and one adatom, in 10.95 × 10.95 Å at 109°, and is 22.2 Å high. It was cut from the bcc crystal (a = 3.162 Å in r²SCAN+rVV10), with close-packed rows along x, and its lowest 32 atoms are held. The clean slab was relaxed in each semilocal method, also from one random shake, which found nothing lower by over 0.02 eV. No other reconstruction was tried, whatever the real face does.", "method": {"r²SCAN+rVV10": "Plane-wave PAW in the DFT code, with a cutoff of 450 eV (the middle of a smooth one), 3 × 3 k-points centred on Γ, Gaussian smearing of 0.15 eV extrapolated to zero, and a dipole correction. Spin is collinear, with a free moment. Each site and saddle is converged to 0.03 eV/Å on DFT's own forces, and each saddle's DFT curvature along its path is negative or nearly zero, unless a doubt says otherwise. Forces had an SCF tolerance of 1e-6 eV an atom, which is looser than the default. Each energy had the default, and the program's search for lower electronic states.", "PBEsol": "Converged in the same way at its own lattice constant (-0.2%), with a cutoff of 420 eV. Its points began at r²SCAN+rVV10's, and it had no search of its own for other sites or paths.", "RPBE": "Converged in the same way at its own lattice constant (+1.1%), with a cutoff of 420 eV. Its points began at r²SCAN+rVV10's, and it had no search of its own for other sites or paths.", "search": "The learned potential PET-MAD-S v1.6.0 and then PET-OMAD-S v1.0.0, corrected to this case's 10 r²SCAN+rVV10 points, proposed the structures. From 6 unlike places it found 1 site and traced 2 paths between sites, and 2 exchanges with one surface atom, of which DFT followed the lowest if it came within about 0.6 eV of the hops. Every energy here is DFT's, but which sites a saddle joins, and the stability of each point in other directions, rest on that corrected potential. An exchange that DFT didn't follow can still end far below the adatom's lowest site.", "left_out": "The energies have no zero-point or thermal part, and no spin–orbit coupling. The cell is neutral, and the surface has no defects but those named."}, "known_errors": ["Against 87 measured barriers on flat faces, mostly of metals, r²SCAN+rVV10's median error is 26% (0.08 eV), more often too high than too low, which misses our mark of 20%. Between cases that share an adatom or a substrate and differ by over 0.1 eV, it has the right order in 169 of 186 pairs, with a mean error of 47% of the mean difference. The measurements have errors too, and those of different laboratories sometimes differ severalfold. On the 67 that all three have, the median errors are 25% in r²SCAN+rVV10, 26% in PBEsol and 19% in RPBE.", "Against 26 measured adsorption energies of metal atoms, nearly all on metals, r²SCAN+rVV10's median error is 26% (0.53 eV; always guessing the measured median gives 15%), and it binds too strongly in 21. That misses our mark of 10%.", "A harder search from other starts, begun on another potential, was made for 24 random cases of this sort. It changed none of 31 barriers by over 0.03 eV, and 2 more had a value in only one of the searches. Rearranged structures are only met by chance, and it met one over 0.1 eV below the usual search's lowest in 1 of those cases. In one its lowest site was 1.6 eV (20%) higher.", "In 15 random cases on flat metals, two more layers with a finer k-mesh and more vacuum changed barriers by a mean of 0.01 eV (2% of their mean size) and at most 0.03 eV, and adsorption energies by a mean of 0.04 eV (1% or less of their mean size) and at most 0.14 eV. In 1 case the larger cell gave no barrier. In one more the two cells' lowest sites were unlike structures, 2.8 eV apart.", "In 11 random cases on flat metals, a wider cell changed barriers by a mean of 0.01 eV (3% of their mean size) and at most 0.07 eV, and adsorption energies by a mean of 0.04 eV (1% of their mean size) and at most 0.11 eV. In one more the two cells' lowest sites were unlike structures, 1.1 eV apart."], "meanings": "An adsorption energy is from the clean slab and the free atom, and is negative where the atom binds. A barrier for hopping is the highest saddle on the lowest route that was found from the adatom's lowest site to a copy of it, less that site's energy. A structure counts as rearranged, and not as a site, if an atom of the slab has left its place, or if the adatom lies over 2 Å below where it would touch the slab from above (by covalent radii).", "energies_eV": {"barrier for hopping, in the easiest direction": {"r²SCAN+rVV10": 0.493, "PBEsol": 0.48, "RPBE": 0.472}, "adsorption energy": {"r²SCAN+rVV10": -5.21, "PBEsol": -5.925, "RPBE": -5.001}}, "agreement_between_methods": ["The barrier for hopping spans 0.021 eV among these 3 methods, or 4% of their mean size.", "The adsorption energy spans 0.924 eV among these 3 methods, or 17% of their mean size.", "They agree on the sign of each energy that more than one of them gives."], "rates_per_second": {"about": "At 25, 100, 250 and 400 °C, for crossing one copy of that saddle from the site that its barrier counts from, by transition-state theory with no tunnelling or recrossing. Every method takes r²SCAN+rVV10's prefactors, which treat the adatom alone, on a held slab, as a quantum harmonic oscillator. The prefactors haven't been checked against measurements, and an error of 0.1 eV in a barrier changes a rate 49-fold at 25 °C and 5.6-fold at 400 °C.", "hopping, in the easiest direction": {"prefactor": "3.1e12, 3.1e12, 3.1e12, 3.1e12 (from vibrations of 2.5, 4.4 and 7.8 THz at the site, and 3.8 and 7.4 THz across the saddle)", "r²SCAN+rVV10": "1.5e4, 6.9e5, 5.5e7, 6.3e8", "PBEsol": "2.4e4, 1.0e6, 7.4e7, 7.9e8", "RPBE": "3.3e4, 1.3e6, 8.8e7, 9.1e8", "fastest_over_slowest": "2.3, 1.9, 1.6, 1.4"}}, "routes_in_r²SCAN+rVV10": {"barrier for hopping, in the easiest direction": "Routes of this height span the whole plane. On the corrected potential one of them has 1 move, of 2.7 Å, and advances by (-2.7, 0.0) Å."}, "sites_and_saddles_in_r²SCAN+rVV10": {"lowest site": {"place": "a long bridge (the lattice's own site)", "nearest_neighbours_A": "2 W at 2.57, 2 W at 2.93", "height_over_the_clean_slab's_outermost_atom_A": 1.99, "most_displaced_atom_of_the_slab": "W, by 0.07 Å", "adatom's_Bader_charge_e": 0.84, "adatom's_Hirshfeld_moment_muB": 1.22, "cell's_moment_muB": 1.41, "change_in_the_work_function_eV": -0.81, "atoms_around_the_adatom_A": "Ti 0.00 0.00 0.00; W 0.93 1.31 -2.00; W -0.93 -1.31 -2.00; W 1.80 -1.27 -1.93; W -1.80 1.27 -1.93; W 0.00 0.00 -4.18"}, "saddle of the hop": {"energy_over_the_lowest_site_eV": 0.493, "place": "a short bridge", "nearest_neighbours_A": "2 W at 2.52", "height_over_the_clean_slab's_outermost_atom_A": 2.05, "most_displaced_atom_of_the_slab": "W, by 0.07 Å", "adatom's_Bader_charge_e": 0.83, "adatom's_Hirshfeld_moment_muB": 1.3, "cell's_moment_muB": 1.35, "change_in_the_work_function_eV": -0.81, "adatom's_rough_share_of_the_motion_along_the_path": 0.97, "atoms_around_the_adatom_A": "Ti 0.00 0.00 0.00; W -0.45 1.35 -2.08; W 0.45 -1.35 -2.08; W 2.25 1.26 -1.99; W -2.25 -1.26 -1.99; W 3.18 -1.30 -2.01; W -3.18 1.30 -2.01"}}, "clean_surface": {"work_function_eV": {"r²SCAN+rVV10": 4.98, "PBEsol": 4.91, "RPBE": 4.67}, "top_layer's_d_band_centre_from_the_Fermi_level_eV": {"r²SCAN+rVV10": {"W": 0.0}}}, "free_atom": {"moment_muB": {"r²SCAN+rVV10": 4.0, "PBEsol": 4.0, "RPBE": 3.7}, "note": "Each is that method's lowest state, while the real atom has 2 unpaired electrons (by ASE's table)."}, "run_times": ["r²SCAN+rVV10 relaxation of a bulk metal in the DFT code (1 atoms): 9 s on 8 vCPUs (AMD EPYC).", "r²SCAN+rVV10 relaxation of a clean slab (64 atoms): 432 s on 16 vCPUs (AMD EPYC).", "search for sites and paths on the learned potential PET-MAD-S v1.6.0 (65 atoms): 146 s on 8 vCPUs (Intel Xeon).", "r²SCAN+rVV10 single points that steer the search in the DFT code, 3 runs (65 atoms): 138 to 302 s each on 16 vCPUs (Intel Xeon, Intel Xeon 6975P-C).", "search for sites and paths on the learned potential PET-OMAD-S v1.0.0, corrected to the DFT points so far, 2 runs (65 atoms): 99 to 191 s each on 8 vCPUs (AMD EPYC, Intel Xeon).", "r²SCAN+rVV10 points that settle a minimum, and its search for lower states, in the DFT code (65 atoms): 649 s on 16 vCPUs (Intel Xeon 6975P-C).", "r²SCAN+rVV10 points that settle a saddle, and its search for lower states, in the DFT code (65 atoms): 844 s on 16 vCPUs (Intel Xeon 6975P-C).", "r²SCAN+rVV10 single point of a clean slab, with the search for lower states, in the DFT code (64 atoms): 322 s on 16 vCPUs (AMD EPYC).", "r²SCAN+rVV10 states of a free atom in the DFT code (1 atoms): 146 s on 8 vCPUs (AMD EPYC).", "r²SCAN+rVV10 single points for the adatom's vibrations in the DFT code, 2 runs (65 atoms): 878 to 893 s each on 16 vCPUs (Intel Xeon, Intel Xeon 6975P-C).", "PBEsol relaxation of a bulk metal in the DFT code (1 atoms): 8 s on 8 vCPUs (AMD EPYC).", "PBEsol relaxation of a clean slab, 2 runs (64 atoms): 22 to 196 s each on 16 vCPUs (AMD EPYC).", "PBEsol single point of a clean slab, with the search for lower states, in the DFT code (64 atoms): 198 s on 16 vCPUs (AMD EPYC).", "PBEsol states of a free atom in the DFT code (1 atoms): 24 s on 8 vCPUs (AMD EPYC).", "PBEsol points that settle a minimum, and its search for lower states, in the DFT code (65 atoms): 570 s on 16 vCPUs (AMD EPYC).", "PBEsol points that settle a saddle, and its search for lower states, in the DFT code (65 atoms): 449 s on 16 vCPUs (AMD EPYC).", "RPBE relaxation of a bulk metal in the DFT code (1 atoms): 7 s on 8 vCPUs (AMD EPYC).", "RPBE relaxation of a clean slab, 2 runs (64 atoms): 18 to 209 s each on 16 vCPUs (AMD EPYC).", "RPBE single point of a clean slab, with the search for lower states, in the DFT code (64 atoms): 231 s on 16 vCPUs (AMD EPYC).", "RPBE states of a free atom in the DFT code (1 atoms): 65 s on 8 vCPUs (AMD EPYC).", "RPBE points that settle a minimum, and its search for lower states, in the DFT code (65 atoms): 191 s on 16 vCPUs (AMD EPYC).", "RPBE points that settle a saddle, and its search for lower states, in the DFT code (65 atoms): 731 s on 16 vCPUs (AMD EPYC 9755)."]}